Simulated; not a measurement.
{"material": "amorphous Ga₀.₉La₀.₁O₁.₀₉N₀.₂₇ on 4H-SiC", "family": "amorphous insulators on GaN and silicon carbide", "design": {"channel": "4H-SiC", "host": "Ga", "guest": "La", "share": 0.1, "nitrogen": 0.2}, "what": "one cell of amorphous Ga₀.₉La₀.₁O₁.₀₉N₀.₂₇", "formula": "Ga47La5N14O57", "method": "Quenched from the melt with the learned potential PET-MAD, which also gave the vibrations, and relaxed with its cell in r²SCAN (our DFT code). The gap with vibrations is from one snapshot, so its difference from the gap at rest is noisy. A gap is at Γ. It passes over one filled level for every 20 anions, and up to as many empty ones that are spread over fewer than ten atoms. The optical permittivity is from r²SCAN in VASP.", "check_against_measurements": {"summary": "Barriers for holes were compared with 18 photoemission values from three groups, mostly of simple oxides on GaN. A change of insulator within one group's values was 0.63 eV off, against 1.03 eV for predicting no change, but among the metal oxides alone it was hardly better than predicting no change. Barriers for electrons failed the same check (1.6 eV off, no better than no change), and oxynitrides, the interface's own dipole and the other properties are unchecked.", "properties": {"barrier for holes": {"bar": "missed, with an error in a change of 0.63 eV, where 0.5 was allowed and predicting no change gives 1.03", "least_change_taken_as_resolved": "0.65 eV"}}, "failed": {"barrier for electrons": "an error in a change of 1.63 eV, against a bar of 0.50 and 1.60 for predicting no change"}}, "known_limit": "Against 12 measured cases on GaN and SiC, ten of this method's conduction edges were within about 0.8 eV, as often high as low. MgO's was about 3 eV too low, and that of an oxide of Al and Ti 1.5 eV too high. So a change in the barrier for electrons between insulators was no better than predicting none.", "caveats": ["By our own rule, a cell is partly crystallised if its cations' strongest Bragg peak is over half a perfect crystal's. Glassy ones have 0.15 to 0.4 of it, and some lie between.", "The hybrid's gaps of these glasses can miss those of real films by about 2 eV either way. Silica's is 9.9 eV against a measured 8.9 (Afanas'ev and Stesmans, 2000), and MgO's barriers on GaN are 2.3 eV for holes and 0.1 for electrons, against a measured 1.2 and 2.8 (Supardan and colleagues, 2019)."], "quench_ps": 14.4, "partly_crystallised": false, "density_g_cm3": 5.252, "optical_permittivity_zz": 3.904, "gap_ev": {"r2scan": 2.652, "hse06": 3.662, "dielectric_dependent_pbe0": 4.447, "dielectric_dependent_pbe0_with_vibrations": 4.29}, "cations": {"Ga": {"anions_around": 4.213, "median_bond_angstrom": 1.894}, "La": {"anions_around": 6.4, "median_bond_angstrom": 2.488}}, "largest_force_left_ev_angstrom": 0.039, "structure_from_learned_potential": {"lattice_angstrom": [[11.733, 0.0, 0.0], [0.0, 11.733, 0.0], [0.0, 0.0, 11.733]], "sites_fractional": [["Ga", 0.3402, 0.0248, 0.7215], ["Ga", 0.6308, 0.7833, 0.2155], ["O", 0.6468, 0.0451, 0.4515], ["Ga", 0.2458, 0.2903, 0.7942], ["N", 0.5935, 0.5429, 0.4155], ["O", 0.9024, 0.9592, 0.3016], ["O", 0.5022, 0.048, 0.9922], ["Ga", 0.5534, 0.2582, 0.6779], ["Ga", 0.4299, 0.9929, 0.2942], ["O", 0.4997, 0.3644, 0.785], ["Ga", 0.5266, 0.906, 0.0391], ["O", 0.2727, 0.2343, 0.2146], ["Ga", 0.5695, 0.7155, 0.7165], ["N", 0.3725, 0.9129, 0.4252], ["N", 0.1114, 0.7612, 0.6501], ["N", 0.2125, 0.1049, 0.9949], ["Ga", 0.9063, 0.0991, 0.2276], ["Ga", 0.6842, 0.6907, 0.4584], ["N", 0.4174, 0.7871, 0.008], ["Ga", 0.8278, 0.3082, 0.3425], ["O", 0.3554, 0.8205, 0.6689], ["O", 0.3187, 0.6588, 0.4842], ["O", 0.6832, 0.6215, 0.7559], ["O", 0.2433, 0.3943, 0.4437], ["Ga", 0.373, 0.1261, 0.9587], ["Ga", 0.6728, 0.5517, 0.0629], ["O", 0.7012, 0.2663, 0.9639], ["O", 0.1505, 0.4874, 0.2463], ["Ga", 0.3041, 0.8251, 0.1214], ["O", 0.2339, 0.5401, 0.6641], ["O", 0.4357, 0.4636, 0.5852], ["Ga", 0.5728, 0.1709, 0.4141], ["Ga", 0.2872, 0.7754, 0.3817], ["La", 0.8323, 0.0184, 0.4847], ["O", 0.6676, 0.3597, 0.6349], ["Ga", 0.4461, 0.3916, 0.9387], ["O", 0.3049, 0.5777, 0.0512], ["O", 0.2974, 0.9717, 0.2032], ["Ga", 0.694, 0.2955, 0.1163], ["Ga", 0.6149, 0.9757, 0.7462], ["O", 0.508, 0.8879, 0.2076], ["O", 0.0757, 0.9057, 0.8392], ["O", 0.8598, 0.2606, 0.8041], ["Ga", 0.0705, 0.74, 0.8081], ["O", 0.6279, 0.1414, 0.7508], ["Ga", 0.4624, 0.6331, 0.037], ["O", 0.9512, 0.6218, 0.1933], ["Ga", 0.4655, 0.5999, 0.5033], ["O", 0.6748, 0.8587, 0.0737], ["O", 0.8897, 0.0468, 0.0743], ["N", 0.8985, 0.7536, 0.7994], ["O", 0.5651, 0.3463, 0.1936], ["La", 0.0037, 0.2082, 0.9848], ["Ga", 0.4191, 0.2833, 0.1931], ["O", 0.4727, 0.1461, 0.293], ["Ga", 0.4615, 0.8725, 0.5559], ["O", 0.353, 0.1677, 0.8034], ["O", 0.9441, 0.4053, 0.275], ["O", 0.481, 0.0013, 0.6508], ["Ga", 0.0684, 0.736, 0.5014], ["Ga", 0.0928, 0.9251, 0.6798], ["Ga", 0.9057, 0.4778, 0.1235], ["O", 0.6706, 0.291, 0.3939], ["Ga", 0.0202, 0.544, 0.3104], ["O", 0.7208, 0.9056, 0.6512], ["Ga", 0.9019, 0.6852, 0.9471], ["Ga", 0.221, 0.9748, 0.4635], ["O", 0.4171, 0.2677, 0.0296], ["O", 0.2963, 0.7121, 0.2374], ["La", 0.7199, 0.4331, 0.8178], ["O", 0.1854, 0.125, 0.427], ["N", 0.5478, 0.5128, 0.9668], ["O", 0.8188, 0.6623, 0.5392], ["O", 0.3961, 0.4544, 0.2515], ["N", 0.5533, 0.7346, 0.554], ["O", 0.8764, 0.5078, 0.7032], ["N", 0.0428, 0.5812, 0.466], ["O", 0.8976, 0.8095, 0.0396], ["O", 0.0298, 0.3889, 0.5885], ["O", 0.0572, 0.6249, 0.9214], ["La", 0.0028, 0.8278, 0.2029], ["Ga", 0.7469, 0.1562, 0.8573], ["O", 0.9185, 0.1828, 0.376], ["Ga", 0.8236, 0.6579, 0.6975], ["Ga", 0.6664, 0.4166, 0.4909], ["Ga", 0.2619, 0.6963, 0.6566], ["O", 0.8198, 0.429, 0.4557], ["O", 0.0946, 0.2638, 0.8119], ["Ga", 0.383, 0.7954, 0.8416], ["Ga", 0.2136, 0.1004, 0.154], ["O", 0.4769, 0.2337, 0.5366], ["O", 0.2398, 0.7037, 0.835], ["O", 0.7205, 0.7814, 0.3392], ["O", 0.751, 0.444, 0.1512], ["O", 0.9449, 0.9376, 0.6356], ["O", 0.812, 0.5652, 0.9846], ["O", 0.986, 0.3814, 0.0375], ["O", 0.4379, 0.6374, 0.7647], ["O", 0.3171, 0.9421, 0.856], ["Ga", 0.5498, 0.4993, 0.2622], ["Ga", 0.9164, 0.5045, 0.55], ["O", 0.2482, 0.277, 0.6336], ["N", 0.2978, 0.4316, 0.863], ["Ga", 0.3863, 0.4915, 0.7356], ["N", 0.5758, 0.6351, 0.1663], ["Ga", 0.8443, 0.9026, 0.7534], ["O", 0.9963, 0.1619, 0.6067], ["Ga", 0.2115, 0.566, 0.9194], ["Ga", 0.155, 0.4791, 0.5441], ["Ga", 0.356, 0.3343, 0.5299], ["Ga", 0.8013, 0.9345, 0.0106], ["N", 0.1361, 0.8411, 0.4019], ["N", 0.7656, 0.9953, 0.8647], ["O", 0.0618, 0.1386, 0.1879], ["O", 0.7968, 0.2203, 0.2038], ["O", 0.5457, 0.8408, 0.8128], ["Ga", 0.1817, 0.9557, 0.9428], ["N", 0.2096, 0.0181, 0.6263], ["Ga", 0.1476, 0.1612, 0.5788], ["O", 0.1603, 0.8522, 0.0633], ["Ga", 0.2814, 0.5508, 0.2061], ["Ga", 0.98, 0.2835, 0.7018], ["La", 0.1111, 0.2861, 0.3226]]}, "structure_after_r2scan": {"lattice_angstrom": [[11.831, -0.032, -0.095], [-0.032, 11.224, -0.053], [-0.095, -0.053, 12.096]], "sites_fractional": [["Ga", 0.3424, 0.9938, 0.7084], ["Ga", 0.6392, 0.7897, 0.2209], ["O", 0.6013, 0.0071, 0.4514], ["Ga", 0.2485, 0.2929, 0.8001], ["N", 0.5957, 0.532, 0.4165], ["O", 0.8917, 0.937, 0.2803], ["O", 0.5053, 0.0522, 0.9907], ["Ga", 0.5431, 0.2537, 0.6824], ["Ga", 0.4216, 0.9933, 0.2895], ["O", 0.4978, 0.3711, 0.7838], ["Ga", 0.5324, 0.9127, 0.052], ["O", 0.2734, 0.2374, 0.2035], ["Ga", 0.5618, 0.7263, 0.7028], ["N", 0.369, 0.9176, 0.4184], ["N", 0.1049, 0.7789, 0.6541], ["N", 0.2149, 0.1096, 0.9858], ["Ga", 0.9054, 0.0898, 0.2236], ["Ga", 0.6805, 0.681, 0.4615], ["N", 0.4247, 0.7885, 0.0158], ["Ga", 0.8303, 0.2892, 0.3578], ["O", 0.362, 0.8264, 0.6544], ["O", 0.3286, 0.6314, 0.428], ["O", 0.674, 0.6214, 0.7341], ["O", 0.2375, 0.3883, 0.4485], ["Ga", 0.3751, 0.1266, 0.9494], ["Ga", 0.6786, 0.5555, 0.0619], ["O", 0.7085, 0.2706, 0.9726], ["O", 0.1528, 0.4877, 0.2549], ["Ga", 0.3001, 0.8236, 0.108], ["O", 0.2408, 0.5562, 0.6557], ["O", 0.4364, 0.4713, 0.5874], ["Ga", 0.5556, 0.159, 0.4213], ["Ga", 0.2861, 0.7736, 0.3748], ["La", 0.8043, 0.9685, 0.4588], ["O", 0.6606, 0.3528, 0.6367], ["Ga", 0.4453, 0.3971, 0.9339], ["O", 0.3017, 0.5783, 0.0551], ["O", 0.2996, 0.9712, 0.1898], ["Ga", 0.7012, 0.2945, 0.1212], ["Ga", 0.6107, 0.9815, 0.7531], ["O", 0.5193, 0.8991, 0.2116], ["O", 0.0666, 0.9269, 0.8291], ["O", 0.8637, 0.2609, 0.8123], ["Ga", 0.055, 0.7533, 0.7991], ["O", 0.626, 0.149, 0.7664], ["Ga", 0.4647, 0.6293, 0.0495], ["O", 0.9574, 0.6215, 0.2097], ["Ga", 0.4631, 0.601, 0.4925], ["O", 0.6811, 0.8627, 0.0811], ["O", 0.8824, 0.0583, 0.0687], ["N", 0.8904, 0.7551, 0.7949], ["O", 0.5743, 0.3424, 0.1978], ["La", 0.0099, 0.207, 0.9831], ["Ga", 0.4217, 0.2884, 0.1863], ["O", 0.4644, 0.1527, 0.2958], ["Ga", 0.4917, 0.9013, 0.527], ["O", 0.3536, 0.1683, 0.8007], ["O", 0.9472, 0.3987, 0.2949], ["O", 0.4858, 0.0118, 0.6494], ["Ga", 0.0719, 0.7405, 0.5094], ["Ga", 0.0702, 0.9628, 0.6736], ["Ga", 0.9149, 0.4675, 0.1511], ["O", 0.6748, 0.2604, 0.4118], ["Ga", 0.0287, 0.5443, 0.3262], ["O", 0.7061, 0.9039, 0.6527], ["Ga", 0.9016, 0.681, 0.9376], ["Ga", 0.2219, 0.9751, 0.4682], ["O", 0.4169, 0.2729, 0.0274], ["O", 0.2754, 0.7224, 0.2265], ["La", 0.7111, 0.4359, 0.8159], ["O", 0.186, 0.1346, 0.4364], ["N", 0.5505, 0.5146, 0.9732], ["O", 0.8181, 0.6656, 0.5371], ["O", 0.4018, 0.4559, 0.241], ["N", 0.5504, 0.7391, 0.5445], ["O", 0.8741, 0.5029, 0.6991], ["N", 0.0423, 0.5778, 0.4777], ["O", 0.9043, 0.8055, 0.0356], ["O", 0.0309, 0.377, 0.5943], ["O", 0.0569, 0.6301, 0.9085], ["La", 0.0217, 0.8245, 0.1926], ["Ga", 0.7494, 0.1578, 0.868], ["O", 0.915, 0.1533, 0.3799], ["Ga", 0.817, 0.6572, 0.6907], ["Ga", 0.6653, 0.4022, 0.4954], ["Ga", 0.2524, 0.7194, 0.6791], ["O", 0.8183, 0.4146, 0.4639], ["O", 0.0974, 0.2895, 0.8258], ["Ga", 0.3972, 0.7895, 0.8572], ["Ga", 0.2156, 0.1003, 0.1387], ["O", 0.4707, 0.2307, 0.5391], ["O", 0.2438, 0.7145, 0.8396], ["O", 0.7138, 0.7909, 0.354], ["O", 0.7604, 0.4503, 0.1514], ["O", 0.9242, 0.9354, 0.6196], ["O", 0.7982, 0.5681, 0.9659], ["O", 0.9966, 0.3778, 0.0619], ["O", 0.4426, 0.646, 0.7725], ["O", 0.3226, 0.9391, 0.8529], ["Ga", 0.5572, 0.4985, 0.2637], ["Ga", 0.9175, 0.4962, 0.5528], ["O", 0.2514, 0.297, 0.6422], ["N", 0.3014, 0.4424, 0.86], ["Ga", 0.3842, 0.5, 0.733], ["N", 0.5849, 0.6362, 0.1711], ["Ga", 0.8349, 0.9067, 0.7454], ["O", 0.0248, 0.1427, 0.6501], ["Ga", 0.2125, 0.5734, 0.9199], ["Ga", 0.1556, 0.475, 0.5516], ["Ga", 0.3558, 0.34, 0.5321], ["Ga", 0.8047, 0.9311, 0.0075], ["N", 0.1366, 0.8386, 0.4045], ["N", 0.7662, 0.9916, 0.8648], ["O", 0.0659, 0.1153, 0.1879], ["O", 0.7966, 0.2173, 0.2154], ["O", 0.546, 0.8445, 0.8134], ["Ga", 0.1843, 0.9568, 0.9268], ["N", 0.2123, 0.0181, 0.6224], ["Ga", 0.1609, 0.1731, 0.5847], ["O", 0.1616, 0.8514, 0.0431], ["Ga", 0.2807, 0.5533, 0.2089], ["Ga", 0.9845, 0.2842, 0.7171], ["La", 0.1192, 0.2777, 0.3148]]}, "run_times": ["r²SCAN and HSE06 on the channel's crystal in our DFT code (8 atoms): 8 s on 16 vCPUs (Intel Xeon).", "melt, quench and vibrations of the glass with PET-MAD, 6 runs (123 atoms): 1,243 to 2,451 s each on 4 vCPUs (AMD EPYC, Intel Xeon).", "r²SCAN relaxation of the glass in our DFT code, 6 runs (123 atoms): 199 to 1,903 s each on 16 vCPUs (AMD EPYC, Intel Xeon).", "levels of the glass in our DFT code, once with HSE06 and twice with dielectric-dependent PBE0, 6 runs (123 atoms): 546 to 1,422 s each on 16 vCPUs (AMD EPYC, Intel Xeon).", "melt and quench of the insulator on the channel with PET-MAD, 10 runs (297 atoms): 758 to 3,439 s each on 16 vCPUs (AMD EPYC, Intel Xeon).", "r²SCAN relaxation of the stack in our DFT code, 10 runs (393 atoms): 201 to 845 s each on 16 vCPUs (AMD EPYC, Intel Xeon)."]}